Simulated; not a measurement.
{"formula": "C16H14CuIN2S3", "space_group": "P-1", "property": "point defect", "of": {"defect": "S vacancy", "site": ["S", "2i", 0.4653, 0.1249, 0.8197]}, "method": {"name": "r²SCAN+rVV10 supercell at one k-point, searched from several starting structures in PBEsol, corrected for its size, and set against HSE06's band edges", "program": "VASP 6.6.1, with our DFT code for the band edges and the permittivity, and pydefect 0.10.1 for the correction", "known_error": "Seven anion vacancies' levels were 0.6 eV from measured ones on average; formation energies were 0.5 eV off for Schottky and Frenkel pairs, nearly all in halides, and a like calculation of neutral oxygen vacancies was 0.8 eV off."}, "notes": ["Charges from +2 to −2 were calculated, in a supercell of 148 atoms whose images lie 11.8 Å apart. There, at one mean-value k-point, away from Γ, VASP relaxed 16 defect structures with PBEsol, and then, with r²SCAN+rVV10, the best at each charge that the defect held. A relaxation stops, often at its first step in the second functional, once it is predicted to gain under 4 meV more in the first or 8 meV in the second, and that gain is counted. One that runs out of steps may have up to 50 meV left. The size correction (after Kumagai and Oba) uses a static permittivity of 3.7 to 4.3 by axis. Of three sites it is on the one that is lowest at a charge of 0, by 0.01 and 3.35 eV in PBEsol. Its other charges were started only there, and on another site its levels may differ.", "Only the nearest neighbours are listed, so longer bonds may be left out.", "The remaining notes are on the crystal's structure and ground state.", "r²SCAN binds monovalent Cu in halides too weakly against divalent Cu and the metal, by 0.3 to 0.5 eV for each Cu atom in our tests against measurement. So it makes the real CuCl, CuBr and CuI unstable, and halides with less Cu too stable.", "r²SCAN+rVV10 puts Cu's and Ag's filled d levels too high, so such a compound's gap is typically 0.6 to 1.1 eV too narrow, and can close."], "caution": "Some of these results are doubtful; see the notes after them.", "structure": {"cell": {"a": 8.14, "b": 10.329, "c": 11.171, "alpha": 74.34, "beta": 73.54, "gamma": 80.7}, "sites": [["N", "2i", 0.1749, 0.2622, 0.142], ["N", "2i", 0.2238, 0.5531, 0.7588], ["H", "2i", -0.0113, 0.1347, 0.1721], ["H", "2i", 0.0637, 0.3458, 0.6554], ["H", "2i", 0.1681, 0.1654, 0.8462], ["H", "2i", 0.1716, 0.6912, 0.5993], ["H", "2i", 0.178, 0.9241, 0.2019], ["H", "2i", 0.2038, 0.1995, 0.389], ["H", "2i", 0.2233, 0.9912, 0.8933], ["H", "2i", 0.2817, 0.344, 0.6453], ["H", "2i", 0.3033, 0.847, 0.7118], ["H", "2i", 0.3045, 0.4079, 0.9031], ["H", "2i", 0.3835, 0.3682, 0.1121], ["H", "2i", 0.3866, 0.5945, 0.2076], ["H", "2i", 0.4069, 0.8285, 0.8727], ["H", "2i", 0.4726, 0.7042, 0.4749], ["Cu", "2i", 0.005, 0.421, 0.1198], ["C", "2i", 0.123, 0.138, 0.1658], ["C", "2i", 0.1928, 0.3227, 0.5972], ["C", "2i", 0.222, 0.1787, 0.5861], ["C", "2i", 0.2227, 0.1373, 0.4794], ["C", "2i", 0.23, 0.0203, 0.1815], ["C", "2i", 0.2522, 0.0676, 0.6889], ["C", "2i", 0.2575, 0.0816, 0.8172], ["C", "2i", 0.2772, 0.9466, 0.6545], ["C", "2i", 0.2736, 0.6304, 0.6397], ["C", "2i", 0.3424, 0.268, 0.1318], ["C", "2i", 0.348, 0.4727, 0.8084], ["C", "2i", 0.405, 0.0272, 0.1689], ["C", "2i", 0.4277, 0.4421, 0.3755], ["C", "2i", 0.4439, 0.6371, 0.5697], ["C", "2i", 0.46, 0.1555, 0.1432], ["C", "2i", 0.4799, 0.5285, 0.2539], ["S", "2i", 0.2073, 0.4465, 0.4464], ["S", "2i", 0.2621, 0.9664, 0.5014], ["S", "2i", 0.4653, 0.1249, 0.8197], ["I", "2i", 0.1339, 0.6532, 0.0545]], "relaxed_in": "r²SCAN+rVV10", "starting_structure": "a measured one from the Crystallography Open Database"}, "values": {"stable_charges": null, "transition_levels": null, "formation_energy_with_fermi_level_at_valence_band_top_eV": null, "formation_energy_with_fermi_level_in_mid_gap_eV": null}, "ground_state": {"method": "r²SCAN+rVV10", "program": "our DFT code", "energy_above_hull_meV_per_atom": 220, "magnetic_order": "none"}, "notes_on_the_results": {"notes": ["The band edges are HSE06's, by our DFT code, 3.0 eV apart. Aligned by the mean electrostatic potential, HSE06's valence-band top lies 0.76 eV below r²SCAN+rVV10's, and its conduction-band bottom 0.33 eV above r²SCAN+rVV10's, whose gap is 1.89 eV with the supercell's settings. These values leave out spin–orbit coupling, which narrows the ground state's gap by 0.02 eV. Unless it is said below, a deep level stays put while those edges move, so its depth changes by that edge's shift.", "The defect's levels aren't settled, since at a charge of +1 and −1 a run didn't finish or didn't settle.", "The study goes on without counting those runs of the defect, so none of the numbers below is settled. That leaves no calculated state at a charge of +1 and −1, though one there may be stable. It may lie far lower, so any formation energy below may be far too high, and any charge beyond those that were calculated is a guess. The states that are counted give no level in the gap.", "At a charge of 0, one H atom nearby moves 2.2 Å, into the empty site, and then has 1 C at 1.10 Å, and two C have formed a bond of 1.51 Å.", "Formation energy, not settled: −0.01 eV with the Fermi level in mid-gap (−0.01 eV at the valence-band top and −0.01 eV at the conduction-band bottom), with a chemical potential, counted from the element at 0 K, of −0.09 eV for S, in equilibrium with elemental C, solid CH₄ from the Materials Project, solid NH₄I from the Materials Project, solid (NH₄)₂S₅ from the Materials Project and solid (NH₄)₂S from OQMD. By these energies the crystal can't form from H₂, I₂ and N₂ at 1000 K and 1 bar (−0.71 eV for H, −1.06 eV for I and −1.03 eV for N), so, of the growths that its competing phases allow, the one that needs the least of those gases is taken, whether or not it is the best. Where the energy is below zero, the defect would form until it had moved the Fermi level. These energies put the crystal 220 meV per atom above its competing phases of other formulas, so it is taken as level with them, which narrows the chemical potentials' range or fixes them.", "At a charge of +1 and −1 at least one starting structure didn't settle, or rearranged the whole cell, and is left out.", "The remaining notes are on the crystal's structure and ground state.", "Its volume ends 6% smaller than in the measured structure from which it began. The calculation leaves out thermal and zero-point expansion."]}, "run_times": {"this_property": ["Our DFT code, r²SCAN single point, 2 runs (74 atoms): 11 s (12 k-points) and 27 s (60 k-points) on 16 vCPUs (AMD EPYC).", "Our DFT code, r²SCAN single point with band energies, 3 runs (74 atoms): from 22 s (24 k-points, bands at 4 k-points) to 52 s (12 k-points, bands at 69 k-points) on 16 vCPUs, summing to 1.7 min.", "Our DFT code, HSE06 single point with band energies (74 atoms, 8 k-points, bands at 2 k-points): 7.5 min on 32 vCPUs (Intel Xeon).", "Our DFT code, r²SCAN DFPT Γ-point phonons, permittivity and Born charges with their ground state (74 atoms, 18 k-points, further k-points of its own for the field's response): 10 min on 16 vCPUs (Intel Xeon).", "pydefect, finite-size charge corrections, 9 runs: 2 to 5 s each on 4 vCPUs, summing to 31 s.", "Its runs, timed or not, include those on the perfect crystal, and any on an element, but not those behind its hull of competing phases."]}}